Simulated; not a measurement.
{"formula": "RbYPo2", "space_group": "R-3m", "property": "refractive index and optical absorption", "method": {"name": "r²SCAN+rVV10 by independent particles, moved to HSE06's gap, without excitons, local fields, phonons or spin–orbit coupling", "program": "dft", "known_error": "In our tests on 54 crystals with direct gaps over 1.2 eV, it missed the refractive index measured below the gap by 3% on average, while Abbe numbers were about a quarter too high, and absorption near the edge was often only half the measured."}, "notes": ["If p, d or f levels of Po form a band edge, spin–orbit coupling mixes them, which can shrink the spread between polarisations.", "The onsets share the error of HSE06's gap. We have no test against measurement on compounds of Po or At, and in our tests on 56 of Tl, Pb or Bi, HSE06 without spin–orbit coupling missed the measured gap by 0.5 eV on average, and was usually too wide.", "The remaining notes are on the crystal's structure and ground state.", "Nearly all the compounds of Po from which the hull is built are copies of like elements' compounds, so a missing competing phase is likelier than usual.", "Without spin–orbit coupling, the gap in r²SCAN+rVV10 of a compound of Pb, Bi or Po can be far wider than the real one, as it is in PbTe and Bi₂Te₃.", "With spin–orbit coupling a gap in r²SCAN+rVV10 is usually too narrow, so it needn't be nearer the real one than the gap without."], "caution": "Some of these results are doubtful; see the notes after them.", "values": {"refractive_index_at_long_wavelengths": 2.65, "electronic_permittivity": 7.0, "refractive_index_at_589_nm": 3.14, "refractive_index_at_589_nm_by_polarisation": {"across c": 3.28, "along c": 2.84}, "birefringence_at_long_wavelengths": 0.183, "birefringence_at_589_nm": 0.442, "abbe_number": null, "onset_of_direct_absorption_at_1_per_μm_eV": 2.49, "onset_above_band_gap_eV": 0.77, "onset_of_direct_absorption_at_10_per_μm_eV": 2.59, "direct_absorption_at_589_nm_per_μm": 0, "efficiency_of_an_ideal_solar_cell_0.5_μm_thick_by_direct_absorption_percent": 8.4}, "structure": {"cell": {"a": 4.586, "c": 25.856}, "sites": [["Rb", "3a", 0, 0, 0], ["Y", "3b", 0, 0, 0.5], ["Po", "6c", 0, 0, 0.2349]], "relaxed_in": "r²SCAN+rVV10", "starting_structure": "a guess, made by putting other elements into another crystal's structure, with its cell estimated from like compounds, by learned potentials and a fit to DFT's volumes"}, "ground_state": {"method": "r²SCAN+rVV10", "program": "dft", "energy_above_hull_meV_per_atom": 0, "magnetic_order": "none"}, "notes_on_the_results": {"notes": ["Every transition is moved up by 0.24 eV, which makes the least direct gap 2.34 eV, as in HSE06. The band gap in HSE06 is 1.72 eV, and without phonons nothing is absorbed between the two.", "The transition across r²SCAN+rVV10's least direct gap, at Γ, is allowed: its Kane energy 2|p|²/m is 1.26 eV, as a mean over polarisations (1.9 across c and 0.00 along c). That is summed over the 2 transitions within about 0.03 eV of the lowest.", "Some polarisation reaches 1 per μm at 2.49 eV, and at 2.63 eV all of them do, a spread of 0.14 eV. By axis, it is first reached at 2.49 eV across c and 2.63 eV along c.", "Up to 9 eV, the mean ε₂, smoothed by 0.1 eV, has peaks of 12 at 2.8 eV, 9.1 at 4.9 eV and 9.5 at 5.7 eV.", "The mean index rises by 1.1672 from 656 to 486 nm, for an Abbe number of 1.8, which doesn't count, since the crystal absorbs at or near those wavelengths.", "Sunlight (AM1.5G) offers 21.9 mA/cm² above the band gap of 1.72 eV, of which a film 500 nm thick on a mirror, with no reflection at its front, absorbs 6.6 by direct transitions. With only the radiative loss of a perfect absorber with that gap, a film's efficiency would be 8.4%. With so indirect a gap a real film also absorbs with a phonon's help, as silicon does, and could be far more efficient.", "Spin–orbit coupling, which is left out, narrows the least direct gap by 0.88 eV, and may move the onsets by as much. The absorption at 589 nm could then be much stronger. A solar cell's efficiency could be far from this one."]}, "run_times": {"this_property": ["HSE06 single point with band energies (4 atoms, 108 k-points, bands at 2 k-points): 32 s on 16 vCPUs (Intel Xeon).", "r²SCAN+rVV10 single point with independent-particle optics, 2 runs (4 atoms, 108 k-points): 18 s (1 k-point for the optics, 15 empty bands) and 5.1 min (32 empty bands, k·p interpolation between the k-points) on 4 vCPUs (Intel Xeon).", "Together these used 30 vCPU-minutes."]}}